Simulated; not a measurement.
{"formula": "BaAgSeF", "space_group": "P4/nmm", "property": "point defect", "of": {"defect": "F vacancy"}, "method": {"name": "DD-RSH-CAM supercell at one k-point, with the atoms held where r²SCAN left them after a search in PBEsol, and corrected for its size", "program": "VASP 6.6.1, with our DFT code for the band gap and the permittivities, and pydefect 0.10.1 for the correction", "known_error": "Seven anion vacancies' levels were 0.2 eV from measured ones on average."}, "notes": ["Charges from +1 to −1 were calculated, in a supercell of 48 atoms whose images lie 9.7 Å apart. There, at one mean-value k-point, away from Γ, VASP relaxed six defect structures with PBEsol, and then, with r²SCAN, the best at each charge that the defect held. A relaxation stops, often at its first step in the second functional, once it is predicted to gain under 4 meV more in the first or 8 meV in the second, and that gain is counted. One that runs out of steps may have up to 50 meV left. The size correction (after Kumagai and Oba) uses a static permittivity of 12.7 to 14.8 by axis.", "In our tests on seven alkali halides, DD-RSH-CAM's gap was within 0.45 eV of the measured one in five, and 0.8 and 1.3 eV too wide in the two fluorides. So this gap may be too wide, and levels may lie nearer one edge or both than is given.", "The remaining notes are on the crystal's structure and ground state.", "r²SCAN puts Cu's and Ag's filled d levels too high, so such a compound's gap is typically 0.6 to 1.1 eV too narrow, and can close."], "values": {"host_band_gap_eV": 3.02, "stable_charges": [1, 0], "transition_levels": [{"charges": "+1/0", "above_valence_band_eV": 2.59, "below_conduction_band_eV": 0.43}]}, "structure": {"origin_choice": 2, "cell": {"a": 4.354, "c": 9.489}, "sites": [["Ag", "2a", 0.75, 0.25, 0], ["Ba", "2c", 0.25, 0.25, 0.3411], ["Se", "2c", 0.25, 0.25, 0.8185], ["F", "2b", 0.75, 0.25, 0.5]], "relaxed_in": "r²SCAN", "starting_structure": "a calculated one from the Materials Project"}, "ground_state": {"method": "r²SCAN", "program": "our DFT code", "energy_above_hull_meV_per_atom": 0, "magnetic_order": "none"}, "notes_on_the_results": {"notes": ["VASP then ran DD-RSH-CAM on three of the defect's structures and on the perfect cell, with the atoms held. Those are the states that were stable in r²SCAN or might become so, and the hybrid hasn't tested any other charge. The valence-band top is the perfect cell's highest level, moved by r²SCAN's step from its k-point to the true top, and the gap of 3.0 eV is DD-RSH-CAM's by our DFT code. DD-RSH-CAM's share of exact exchange falls from 100% at short range to 20% at long range, which is the inverse of the crystal's electronic permittivity, and is half way between at 0.4 Å.", "As the Fermi level rises through the gap, the defect's charge goes from +1 to 0. (+1/0) lies 2.59 eV above the valence-band top and 0.43 eV below the conduction-band bottom. No negative state was found to be stable in the gap (though the crossing (0/−1) lies only 0.16 eV inside the conduction band).", "Counting from the valence-band top, the study from r²SCAN's energies, in HSE06's gap of 2.3 eV, has (+1/0) at 2.04 eV. That puts (+1/0) 0.23 eV below HSE06's conduction-band bottom.", "At a charge of +1, its 4 nearest Ba (at first 2.65 Å away) move about 0.2 Å outwards, and its 4 nearest F (at first 3.08 Å away) move about 0.15 Å inwards. At a charge of 0, with one unpaired electron and 68% of the atoms' spin on four Ba, its 4 nearest Ba (at first 2.65 Å away) move about 0.05 Å outwards, and its 4 nearest F (at first 3.08 Å away) move by under 0.05 Å on average."]}, "run_times": {"this_property": ["Our DFT code, r²SCAN DFPT permittivity and Born charges with their ground state (8 atoms, 72 k-points, further k-points of its own for the field's response): 2.1 min on 4 vCPUs (Intel Xeon).", "Our DFT code, RPA@r²SCAN dielectric matrix at one q-point with its ground state (8 atoms, 4 k-points, 751 empty bands, 150 eV screening cutoff): 17 s on 16 vCPUs (Intel Xeon).", "Our DFT code, DD-RSH-CAM single point (8 atoms, 64 k-points): 40 s on 16 vCPUs (Intel Xeon).", "Our DFT code, r²SCAN single point (8 atoms, 64 k-points): 11 s on 4 vCPUs (AMD EPYC).", "Our DFT code, HSE06 single point (8 atoms, 64 k-points): 13 s on 16 vCPUs (AMD EPYC).", "Our DFT code, r²SCAN single point with band energies (8 atoms, 147 k-points, bands at 4 k-points): 11 s on 4 vCPUs (AMD EPYC).", "Our DFT code, r²SCAN DFPT Γ-point phonons, permittivity and Born charges with their ground state (8 atoms, 72 k-points, further k-points of its own for the field's response): 31 s on 16 vCPUs (AMD EPYC).", "pydefect, finite-size charge corrections, 7 runs: 2 to 3 s each on 4 vCPUs, summing to 16 s.", "Its runs, timed or not, include those on the perfect crystal, and the semilocal search for the defect's structures."]}}